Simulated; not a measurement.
{"formula": "EuSnF7", "space_group": "P2_1", "property": "magnetic ordering temperature, exchange couplings and magnons", "method": {"name": "r²SCAN+U (U = 5.4 eV on Eu) linear response, with a classical Monte Carlo", "program": "The DFT code and UppASD 6.0.2", "known_error": "Our tests had too few crystals with such spins to give its error."}, "notes": ["These values belong to the calculated collinear order, which may well not be the real one, and another order would have others.", "The spins are turned slightly, with all the electrons free to relax, and the energy is mapped on E = −Σ J e·e over pairs of unit vectors, so a positive J favours parallel spins.", "The response is on a k-mesh of 80 points, with 192 empty bands and a smearing of 0.05 eV.", "The Curie–Weiss temperature is much rougher than an ordering temperature, and can have the wrong sign where couplings compete.", "With the same couplings, quantum spins S would have mean-field and Curie–Weiss temperatures (S + 1)/S times as large as these classical ones.", "The model leaves out the spins' dipolar energy, which matters where they order at a few kelvin.", "With a U the couplings and magnons may still be too strong. Classical spins order too low, which can hide that in the temperature.", "The values leave out spin–orbit coupling.", "The remaining notes are on the crystal's structure and ground state.", "A real form can lie above another if it is made at high pressure or temperature. DFT can also misrank two forms, as r²SCAN puts rutile above anatase, and hcp Co above bcc.", "r²SCAN puts Eu's filled 4f levels too high, which narrows the gap of a compound of divalent Eu or closes it, and its volume can be 5% too small. It also binds trivalent Eu too weakly, by about 0.6 eV for each Eu atom beyond its usual error, in our test against measurement.", "Beside the open 4f shell of trivalent Ce, Eu or Yb, the gap in r²SCAN usually opens at the 4f levels, and was 4 to 8 times too narrow in our tests on five oxides.", "With spin–orbit coupling a gap in r²SCAN is usually too narrow, so it needn't be nearer the real one than the gap without.", "r²SCAN can choose the wrong magnetic order, or give one to a crystal that really has none."], "caution": "Some of these results are doubtful; see the notes after them.", "values": {"curie_temperature_K": null}, "structure": {"cell": {"a": 6.092, "b": 5.708, "c": 8.239, "beta": 102.32}, "sites": [["Eu", "2a", 0.1575, 0, 0.1887], ["Sn", "2a", 0.3109, -0.0099, 0.7253], ["F", "2a", 0.0567, 0.2078, 0.7111], ["F", "2a", 0.0475, 0.3139, 0.0267], ["F", "2a", 0.1114, 0.7131, 0.7074], ["F", "2a", 0.2634, -0.0009, 0.4822], ["F", "2a", 0.3655, -0.0135, 0.9693], ["F", "2a", 0.4641, 0.7436, 0.2609], ["F", "2a", 0.4403, 0.2684, 0.2692]], "relaxed_in": "r²SCAN", "starting_structure": "a measured one from the Crystallography Open Database"}, "ground_state": {"method": "r²SCAN", "program": "dft", "energy_above_hull_meV_per_atom": 8, "magnetic_order": "ferromagnetic", "kind_of_order_is_decided_in_this_method": false}, "notes_on_the_results": {"notes": ["None of the figures below is given as a value, since its Eu has the moment of the trivalent ion, whose real orbital moment cancels its spin, so that the real crystal may lack the model's spins on Eu.", "In this calculation it is an insulator. Its spins are Eu 6.00 μB, with what they induce around them.", "The chief couplings in meV, each with the first atom's number of such neighbours: Eu–Eu −0.19 (2 at 4.35 Å).", "All of one atom's couplings add up to: Eu −0.39 meV. The model fades them out between 7 and 14 Å, and each sum is of the faded ones, though the chief couplings are given whole.", "Cooled in UppASD, the model ends in another collinear order, 0.39 meV per spin below this order. In that state the Eu–Eu pairs at 4.35 Å that are parallel in this order have a mean cosine of −1.00, and the Eu–Eu pairs at 6.54 Å that are parallel in this order have a mean cosine of −1.00.", "In a classical Monte Carlo (UppASD) the cooled state orders at 0.30 K, against 1.5 K in mean field. That state isn't the collinear order that was calculated. Couplings from small turns may not hold so far from the calculated order, so they suggest only that turning some spins would lower it. In one direction its order has next to no stiffness, since its layers or chains are hardly coupled or since couplings cancel, and a lone layer or chain of such spins never quite orders. So the Monte Carlo's figure is only an estimate: the temperature at which the order spreads across the finite sample that was simulated, or across one of its layers. Whether and where the real crystal orders would depend on its anisotropy and on quantum fluctuations, which are left out. The Curie–Weiss temperature is −1.5 K.", "In our tests this response put near neighbours' couplings up to about 4 meV too far in favour of the order that it started from. With couplings as weak as these, that can decide whether the order is stable, and raise its temperature and its magnons' energies and speeds.", "The remaining notes are on the crystal's structure and ground state.", "The crystal lies 8 meV per atom above another structure of this formula, one from the Materials Project in space group P2_1/c.", "Its Eu has a moment of about 6 μB, which marks it as trivalent, or nearly so. The real trivalent ion has no moment in its ground state, since its orbital moment, which is left out here, cancels its spin. r²SCAN also puts its one empty majority-spin 4f level at or just above the Fermi level, which closes any real gap or makes it far too narrow.", "The magnetic order is undecided, since the lowest states are too close to rank with confidence."]}, "run_times": {"this_property": ["r²SCAN+U single point (18 atoms, 60 k-points, spin-polarised, light settings): 16 s on 16 vCPUs (AMD EPYC).", "r²SCAN+U single point with exchange couplings (18 atoms, 80 k-points, spin-polarised): 5.8 min on 16 vCPUs (AMD EPYC).", "UppASD, classical Heisenberg Monte Carlo temperature scan with the model's ground state (2 spins and 78 couplings per cell, supercells of some thousands of spins): 30 s on 16 vCPUs (Intel Xeon).", "Together these used 1.7 vCPU-hours."]}}